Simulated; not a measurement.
{"formula": "Mg3Pd2Zn7", "space_group": "R-3m", "property": "optical response and colour of a metal", "method": {"name": "r²SCAN", "program": "dft", "known_error": "In our tests on 21 metals, its reflectance near 633 nm missed the measured one by 4 percentage points in the median, but by 19 to 28 in copper, TiN and AuAl₂, and in an earlier test by 38 in VN."}, "notes": ["The spectrum is that of independent particles, without local fields or spin–orbit coupling. The free electrons' damping isn't calculated, but taken as 0.1 eV. The transitions between bands are smeared by 0.1 eV, and their lifetimes, which would smooth peaks and dips, are left out.", "A reflectance is a flat surface's at normal incidence, and the colour is that of its mirror reflection in daylight. They and ε are means over polarisations. The film is free-standing and has that mean ε, and the sunlight is AM1.5G. The sphere is far smaller than the wavelength, and a value for a range is a mean over photon energy.", "The lowest plasmon is taken as the first energy at which ε₁ rises through zero with an ε₂ under 2, or under 5 if that zero is sharp. The strongest peak of energy loss can lie far higher. Over 8 eV ε₁ often grazes zero, so the plasmon can be many eV wide, and another zero could have counted. Its energy hasn't been tested against measurement."], "values": {"unscreened_plasma_energy_of_free_electrons_eV": 5.71, "least_unscreened_plasma_energy_over_polarisations_eV": 5.51, "polarisation_of_plasmon_and_onset": "none, as they are those of the mean ε", "lowest_plasmon_eV": 11.18, "interband_onset_eV": null, "reflectance_percent": {"450 nm": 66, "550 nm": 72, "633 nm": 75, "650 nm": 75}, "permittivity_at_633_nm": {"ε1": -18, "ε2": 18}, "interband_ε2": {"0.5 eV": 155, "0.75 eV": 76, "1 eV": 44, "1.25 eV": 39, "1.5 eV": 23, "2 eV": 17, "3 eV": 11, "5 eV": 3.3}, "plasmonic_quality_−ε1/ε2_at_633_nm": 0.99, "colour_CIELAB": {"L*": 88, "a*": 1, "b*": 5, "C*": 5}, "sunlight_absorbed_by_an_opaque_piece_percent": 24, "daylight_through_a_10_nm_film_percent": 24, "width_of_hyperbolic_range_eV": 0.0, "absorption_of_a_small_sphere_in_water_um2_per_um3": {"400 to 700 nm": 15, "700 to 1350 nm": 2.7}, "mean_interband_ε2_from_800_to_2500_nm": 59}, "structure": {"cell": {"a": 5.103, "c": 25.586}, "sites": [["Mg", "3a", 0, 0, 0], ["Mg", "6c", 0, 0, 0.1461], ["Pd", "6c", 0, 0, 0.3335], ["Zn", "3b", 0, 0, 0.5], ["Zn", "18h", 0.1654, 0.8346, 0.25]], "relaxed_in": "r²SCAN", "starting_structure": "a calculated one from the Alexandria database"}, "ground_state": {"method": "r²SCAN", "program": "dft", "energy_above_hull_meV_per_atom": 81, "magnetic_order": "none"}, "notes_on_the_results": {"notes": ["The free electrons' plasma energy is 5.71 eV (5.5 across c and 6.1 along c). With the transitions between bands, the lowest plasmon lies at 11.18 eV, where the mean ε₁ rises through zero and ε₂, with the free electrons' part, is 1.1.", "The mean ε₂ of the transitions between bands is already over 1 at 0.3 eV, the lowest energy that is looked at, so no onset is given. A clear window, in which it stays under 1 just above the plasmon, is looked for only where the plasmon lies under 5 eV.", "The absorption of a small sphere of it in water has no strong, clear peak between 0.5 and 5 eV, but rises to 156 μm² per μm³ by 5 eV. The sphere's plasmon needs ε₁ near −3.5 and a small ε₂."]}, "run_times": {"this_property": ["r²SCAN single point with independent-particle optics (12 atoms, 392 k-points, 144 bands, k·p interpolation between the k-points): 1.8 min on 4 vCPUs (AMD EPYC)."]}}